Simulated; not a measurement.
{"formula": "LiCeOTe", "space_group": "P4/nmm", "property": "Bader charges", "method": {"name": "r²SCAN, with Bader's analysis of the density", "program": "our DFT code", "known_error": "In our tests on over 100 crystals, our DFT code's and VASP's mean charges of an element differed by 0.01 e in the median, and by about 0.3 e at most, in perchlorates, where our DFT code's match a calculation with all the electrons."}, "notes": ["A Bader charge is not an oxidation state: in a salt it's usually smaller, and in an alloy it also counts how the atoms share the space.", "Our own script averages the atoms' charges, and gives any maximum of the density on a bond between two like atoms of a non-metal or metalloid to those atoms.", "The values leave out spin–orbit coupling.", "The remaining notes are on the crystal's structure and ground state.", "r²SCAN leaves the 4f electron of trivalent Ce at the Fermi level, which can make an insulator a metal. A partly filled 4f shell has several states in r²SCAN, and a calculation can end in one that is up to 0.1 eV per atom above the lowest.", "r²SCAN can choose the wrong magnetic order, or give one to a crystal that really has none."], "caution": "The crystal's structure or ground state is in some doubt; see the notes after the results.", "structure": {"origin_choice": 2, "cell": {"a": 4.196, "c": 9.62}, "sites": [["Li", "2a", 0.75, 0.25, 0], ["Ce", "2c", 0.25, 0.25, 0.3823], ["O", "2b", 0.75, 0.25, 0.5], ["Te", "2c", 0.25, 0.25, 0.8164]], "relaxed_in": "r²SCAN", "starting_structure": "a calculated one from the Open Quantum Materials Database"}, "values": {"mean_charges_e": {"Li": 0.87, "Ce": 2.01, "O": -1.34, "Te": -1.53}, "mean_basin_volumes_Å3": {"Li": 3.8, "Ce": 19.8, "O": 13.5, "Te": 47.7}}, "ground_state": {"method": "r²SCAN", "program": "our DFT code", "energy_above_hull_meV_per_atom": 10, "magnetic_order": "antiferromagnetic", "kind_of_order_is_decided_in_this_method": false}, "notes_on_the_results": {"notes": ["The remaining notes are on the crystal's structure and ground state.", "The magnetic order is undecided, since the states that were compared may fill their orbitals differently.", "In its magnetic order, a distortion shifts atoms by up to 0.02 Å, which is averaged out in the structure that is given.", "Beside the open 4f shell of trivalent Ce, the gap in r²SCAN usually opens at the 4f levels, and one of this size was typically a third of HSE06's in our tests."]}, "run_times": {"this_property": ["Our DFT code, r²SCAN single point with Bader charges (16 atoms, 120 k-points, spin-polarised): 9.5 min on 16 vCPUs (Intel Xeon)."]}}